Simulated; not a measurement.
{"formula": "SbAsO3", "space_group": "P2_1/c", "property": "point defect", "of": {"defect": "N on O's site", "site": ["O", "4e", 0.3452, 0.6396, 0.4526]}, "method": {"name": "HSE06 supercell at one k-point, with the atoms held where r²SCAN+rVV10 left them after a search in PBEsol, and corrected for its size", "program": "VASP 6.6.1, with our DFT code for the band gap and the permittivities, and pydefect 0.10.1 for the correction", "known_error": "Only two deep acceptors' levels were checked, which were 0.06 and 0.13 eV deeper than measured."}, "notes": ["Charges from +3 to −1 were calculated, in a supercell of 80 atoms whose images lie 10.2 Å apart. There, at one mean-value k-point, away from Γ, VASP relaxed 18 defect structures with PBEsol, and then, with r²SCAN+rVV10, the best at each charge that the defect held. A relaxation stops, often at its first step in the second functional, once it is predicted to gain under 4 meV more in the first or 8 meV in the second, and that gain is counted. One that runs out of steps may have up to 50 meV left. The size correction (after Kumagai and Oba) uses a static permittivity of 7.3 to 11.3 by axis. Of three sites it is on the one that is lowest at a charge of −1, by 0.07 and 0.16 eV in PBEsol. Its other charges were started only there, and on another site its levels may differ.", "Only the nearest neighbours are listed, so longer bonds may be left out.", "The remaining notes are on the crystal's structure and ground state.", "The gap in r²SCAN+rVV10 is typically 20 to 30% too narrow, by our tests."], "structure": {"cell": {"a": 4.553, "b": 13, "c": 6.735, "beta": 127.26}, "sites": [["Sb", "4e", 0.1846, 0.1444, 0.1772], ["As", "4e", 0.2801, 0.094, 0.7442], ["O", "4e", 0.0162, 0.5935, 0.6658], ["O", "4e", 0.1369, 0.2102, 0.5687], ["O", "4e", 0.3452, 0.6396, 0.4526]], "relaxed_in": "r²SCAN+rVV10", "starting_structure": "a measured one from the Crystallography Open Database"}, "values": {"host_band_gap_eV": 4.5, "stable_charges": [3, 2, 1, 0, -1], "transition_levels": [{"charges": "+3/+2", "above_valence_band_eV": 0.52, "below_conduction_band_eV": 3.98}, {"charges": "+2/+1", "above_valence_band_eV": 0.61, "below_conduction_band_eV": 3.89}, {"charges": "+1/0", "above_valence_band_eV": 0.67, "below_conduction_band_eV": 3.83}, {"charges": "0/-1", "above_valence_band_eV": 1.28, "below_conduction_band_eV": 3.22}]}, "ground_state": {"method": "r²SCAN+rVV10", "program": "our DFT code", "energy_above_hull_meV_per_atom": 0, "magnetic_order": "none"}, "notes_on_the_results": {"notes": ["VASP then ran HSE06 on five of the defect's structures and on the perfect cell, with the atoms held. Those are the states that were stable in r²SCAN or might become so, and the hybrid hasn't tested any other charge. The valence-band top is the perfect cell's highest level, moved by r²SCAN's step from its k-point to the true top, and the gap of 4.5 eV is HSE06's by our DFT code. These values leave out spin–orbit coupling, which narrows the ground state's gap by 0.03 eV.", "As the Fermi level rises through the gap, the defect's charge goes from +3 to +2, then +1, then 0, then −1. (+3/+2) lies 0.52 eV above the valence-band top and 3.98 eV below the conduction-band bottom. (+2/+1) lies 0.61 eV above the valence-band top and 3.89 eV below the conduction-band bottom. (+1/0) lies 0.67 eV above the valence-band top and 3.83 eV below the conduction-band bottom. (0/−1) lies 1.28 eV above the valence-band top and 3.22 eV below the conduction-band bottom.", "Counting from the valence-band top, the study from r²SCAN+rVV10's energies, in the same gap, has (+3/+1) at 0.46 eV; (+1/0) at 0.58 eV; (0/−1) at 1.30 eV.", "At a charge of −1, it has 1 As at 1.81 Å and 2 Sb at 2.02 to 2.30 Å, where O had 1 As at 1.79 Å and 1 Sb at 2.01 Å. At a charge of 0, with one unpaired electron and 60% of the atoms' spin on one N, it has 1 As at 1.79 Å and 1 Sb at 2.08 Å, where O had 1 As at 1.79 Å and 1 Sb at 2.01 Å. At a charge of +1, it has 1 As at 1.67 Å and 1 Sb at 2.07 Å, where O had 1 As at 1.79 Å and 1 Sb at 2.01 Å, and lies 0.4 Å off the site, and one As atom has moved 0.9 Å off its site. At a charge of +2, with one unpaired electron and 91% of the atoms' spin on one N and one O, it has 1 O at 1.36 Å and 1 As at 1.89 Å, where O had 1 As at 1.79 Å and 1 Sb at 2.01 Å (of which 1 Sb is now 3.45 Å away), and lies 0.7 Å off the site, and one As atom has moved 1.0 Å off its site. At a charge of +3, it has 1 O at 1.41 Å, where O had 1 As at 1.79 Å and 1 Sb at 2.01 Å (of which 1 Sb is now 3.74 Å away and 1 As is now 2.04 Å away), and lies 1.3 Å off the site, and one Sb atom has moved 0.9 Å away from the defect's site.", "The charges +2 and +1 are stable by 0.04 eV at most, which is within this method's error, so they may not all be stable. In the study in r²SCAN, the last hole at a charge of +3 and +2 is bound hardly more deeply, if at all, than one that traps itself in the perfect crystal, which gains 0.41 eV with its self-interaction avoided. So it may belong or pass to the host, and those charges may not be stable. HSE06 often makes so wide a gap too narrow, by a few tenths of an eV or, in the widest, by over 2 eV, so levels may lie further from one edge or both than is given, and one just inside the true gap may be missed."]}, "run_times": {"this_property": ["Our DFT code, r²SCAN single point (20 atoms, 30 k-points): 13 s on 4 vCPUs (AMD EPYC).", "Our DFT code, r²SCAN single point (20 atoms, 112 k-points): 9 s on 16 vCPUs (AMD EPYC).", "Our DFT code, r²SCAN single point with band energies, 2 runs (20 atoms, 30 k-points): 9 s (bands at 48 k-points) and 10 s (bands at 83 k-points) on 16 vCPUs (AMD EPYC).", "Our DFT code, r²SCAN single point with band energies, 2 runs (20 atoms): 17 s (30 k-points, bands at 20 k-points) and 18 s (72 k-points, bands at 4 k-points) on 4 vCPUs (AMD EPYC).", "Our DFT code, HSE06 single point with band energies (20 atoms, 16 k-points, bands at 3 k-points): 73 s on 16 vCPUs (AMD EPYC).", "Our DFT code, r²SCAN DFPT Γ-point phonons, permittivity and Born charges with their ground state (20 atoms, 30 k-points, further k-points of its own for the field's response): 62 s on 16 vCPUs (AMD EPYC).", "pydefect, finite-size charge corrections, 23 runs: 2 to 3 s each on 4 vCPUs, summing to 54 s.", "Its runs, timed or not, include those on the perfect crystal, and the semilocal search for the defect's structures."]}}